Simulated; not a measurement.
{"formula": "WP4O12", "space_group": "C2/c", "property": "refractive index and optical absorption", "method": {"name": "r²SCAN+U by independent particles, moved to HSE06's gap, without excitons, local fields, phonons or spin–orbit coupling", "program": "dft", "known_error": "We have no test on magnets, and in our tests on 54 other crystals with direct gaps over 1.2 eV, it missed the refractive index measured below the gap by 3% on average."}, "notes": ["Those differ slightly, which adds to the error of any difference between the runs, and can by itself fail a check.", "In a magnet one shift for all transitions is crude, and those within an ion's own shell, which colour many such crystals, are missing. If p, d or f levels of W form a band edge, spin–orbit coupling mixes them, which can brighten a weak or forbidden transition, though not one that parity forbids, and can shrink the spread between polarisations.", "Spin–orbit coupling, which is left out, may change the gap and this spectrum.", "The onsets share the error of HSE06's gap. In our one test on a magnet of a 4d or 5d metal HSE06's gap was about 2 eV wider than the measured one, and in 44 magnetic insulators of 3d metals it missed by 0.7 eV on average.", "The remaining notes are on the crystal's structure and ground state.", "The gap in r²SCAN+U may be too narrow, but a U on Mo or W can also open a gap in a crystal that is really a metal.", "The magnetic orders were compared without spin–orbit coupling, which is strong on W, and can change which is lowest.", "r²SCAN+U can choose the wrong magnetic order, or give one to a crystal that really has none."], "caution": "Some of these results are doubtful; see the notes after them.", "values": {"refractive_index_at_long_wavelengths": 1.68, "electronic_permittivity": 2.83, "refractive_index_at_589_nm": 1.71, "refractive_index_at_589_nm_by_polarisation": {"at 50° from c": 1.68, "along b": 1.71, "at 24° from a": 1.75}, "birefringence_at_long_wavelengths": 0.047, "birefringence_at_589_nm": 0.064, "abbe_number": null, "onset_of_direct_absorption_at_1_per_μm_eV": 3.67, "onset_above_band_gap_eV": 1.53, "onset_of_direct_absorption_at_10_per_μm_eV": 4.8, "direct_absorption_at_589_nm_per_μm": 0, "efficiency_of_an_ideal_solar_cell_0.5_μm_thick_by_direct_absorption_percent": 1.5}, "structure": {"cell": {"a": 14.895, "b": 7.362, "c": 9.437, "beta": 116.02}, "sites": [["W", "4e", 0, 0.1697, 0.25], ["P", "8f", 0.1253, 0.1505, 0.6582], ["P", "8f", 0.1651, 0.4573, 0.2103], ["O", "8f", 0.0483, 0.1739, 0.4927], ["O", "8f", 0.0976, 0.0274, 0.7608], ["O", "8f", 0.1007, 0.3539, 0.2705], ["O", "8f", 0.1523, 0.3354, 0.7497], ["O", "8f", 0.1563, 0.4263, 0.0526], ["O", "8f", 0.2234, 0.0793, 0.6525]], "relaxed_in": "r²SCAN+U (U = 3 eV on W)", "starting_structure": "a calculated one from the Alexandria database"}, "ground_state": {"method": "r²SCAN+U", "program": "dft", "energy_above_hull_meV_per_atom": 10, "magnetic_order": "antiferromagnetic"}, "notes_on_the_results": {"notes": ["Every transition is moved down by 0.20 eV, which makes the least direct gap 2.14 eV, as in HSE06. That is also its band gap.", "The transition across r²SCAN+U's least direct gap, at Γ, is forbidden or nearly so: its Kane energy 2|p|²/m is under 0.01 eV. No transition at that point up to 3.0 eV higher has a mean Kane energy of 1 eV.", "Direct absorption that is under 1 per μm, but can still matter in a thick piece, begins at the least direct gap of 2.14 eV.", "Some polarisation reaches 1 per μm at 3.65 eV, and at 3.93 eV all of them do, a spread of 0.28 eV. The first polarisation lies at 23° from a and the last at 41° from a, 65° apart. In between, the strongest absorption falls back to 1.9 per μm, at 3.80 eV.", "Up to 9 eV, the mean ε₂, smoothed, has peaks of 0.40 at 4.0 eV, 0.78 at 4.9 eV, 1.1 at 5.6 eV and 1.3 at 6.8 eV.", "The mean index rises by 0.0180 from 656 to 486 nm, for an Abbe number of 39.7, which doesn't count, since the crystal absorbs at or near those wavelengths.", "Sunlight (AM1.5G) offers 11.7 mA/cm² above the band gap of 2.14 eV, of which a film 500 nm thick on a mirror, with no reflection at its front, absorbs 0.9. With only the radiative loss of a perfect absorber with that gap, a film's efficiency would be 1.5%.", "HSE06 can hold up moments and open a false gap in a compound of a 4d or 5d metal that is really a metal, as many ruthenates and molybdates are."]}, "run_times": {"this_property": ["HSE06 single point with band energies (34 atoms, 16 k-points, bands at 5 k-points, spin-polarised): 3.0 min on 16 vCPUs (AMD EPYC).", "PBEsol+U single point, 2 runs (34 atoms, 9 k-points, spin-polarised): 22 to 26 s each on 4 vCPUs (AMD EPYC).", "PBEsol+U search for the lowest filling of the orbitals (34 atoms, 9 k-points, spin-polarised, light settings): 96 s on 4 vCPUs (AMD EPYC).", "HSE06 single point with band energies (34 atoms, 16 k-points, bands at 5 k-points, spin-polarised): 8.5 min on 16 vCPUs (AMD EPYC).", "r²SCAN+U single point with independent-particle optics, 2 runs (34 atoms, 100 k-points, spin-polarised): 2.3 min (1 k-point for the optics, 58 empty bands) and 43 min (110 empty bands) on 16 vCPUs (AMD EPYC).", "Together these used 15 vCPU-hours."]}}